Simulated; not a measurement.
{"formula": "AgAsTeO6", "space_group": "P-31c", "property": "point defect", "of": {"defect": "F on O's site"}, "method": {"name": "r²SCAN supercell at one k-point, searched from several starting structures in PBEsol, corrected for its size, and set against HSE06's band edges", "program": "VASP 6.6.1, with our DFT code for the band edges and the permittivity, and pydefect 0.10.1 for the correction"}, "notes": ["Charges from +1 to −1 were calculated, in a supercell of 72 atoms whose images lie 10.0 Å apart. There, at one mean-value k-point, away from Γ, VASP relaxed eleven defect structures with PBEsol, and then, with r²SCAN, the best at each charge that the defect held. A relaxation stops, often at its first step in the second functional, once it is predicted to gain under 4 meV more in the first or 8 meV in the second, and that gain is counted. One that runs out of steps may have up to 50 meV left. The size correction (after Kumagai and Oba) uses a static permittivity of 6.1 to 10.9 by axis.", "Only the nearest neighbours are listed, so longer bonds may be left out.", "The remaining notes are on the crystal's structure and ground state.", "r²SCAN puts Cu's and Ag's filled d levels too high, so such a compound's gap is typically 0.8 to 1.5 eV too narrow, and can close."], "caution": "Some of these results are doubtful; see the notes after them.", "values": {"host_band_gap_eV": 2.11, "stable_charges": [1, -1], "further_charges_may_be_stable": true, "transition_levels": [{"charges": "+1/-1", "above_valence_band_eV": 1.63, "below_conduction_band_eV": 0.48}], "formation_energy_with_fermi_level_at_valence_band_top_eV": {"+1": -0.01, "-1": 3.26}, "formation_energy_with_fermi_level_in_mid_gap_eV": 1.05, "growth_for_these_energies": {"chemical_potentials_from_elements_at_0_K_eV": {"F": -2.46, "O": -0.76}, "in_equilibrium_with": ["solid AgAsO₃ from the Materials Project", "solid Ag₃AsO₄ from the Materials Project", "solid As₂Te₃O₁₁ from the Materials Project", "solid Te₂O₃F₂ from the Materials Project"]}}, "structure": {"cell": {"a": 5.023, "c": 10.606}, "sites": [["Ag", "2b", 0, 0, 0], ["As", "2c", "1/3", "2/3", 0.25], ["Te", "2d", "2/3", "1/3", 0.25], ["O", "12i", 0.0135, 0.3848, 0.1504]], "relaxed_in": "r²SCAN", "starting_structure": "a calculated one from the Alexandria database"}, "ground_state": {"method": "r²SCAN", "program": "our DFT code", "energy_above_hull_meV_per_atom": 0, "magnetic_order": "none"}, "notes_on_the_results": {"notes": ["Aligned by the mean electrostatic potential, HSE06's valence-band top lies 0.94 eV below r²SCAN's, and its conduction-band bottom 0.41 eV above r²SCAN's, whose gap is 0.76 eV with the supercell's settings. These values leave out spin–orbit coupling, which narrows the ground state's gap by 0.05 eV. Unless it is said below, a deep level stays put while those edges move, so its depth changes by that edge's shift.", "The level (+1/−1) is where those two charges cross, but the charge 0 may be stable between them, since the search for a trapped electron found only one that has at most a quarter of its orbital on any one atom, and whose depth this method can't give. Such a carrier can still be a small polaron that one atom shares with its neighbours. By r²SCAN or r²SCAN+rVV10, with the self-interaction taken out, most that we examined had over two thirds of their orbital on seven atoms. The charge of −1 may not be stable at all, since the state at a charge of 0 may lie lower.", "At a charge of +1, it has 1 Te at 2.02 Å, 1 As at 2.16 Å, 1 O at 2.44 Å and 1 Ag at 2.67 Å, where O had 1 As at 1.85 Å, 1 Te at 1.94 Å, 1 O at 2.44 Å and 1 Ag at 2.48 Å. At a charge of −1, it has 1 As at 1.85 Å and 1 Ag at 2.49 Å, where O had 1 As at 1.85 Å, 1 Te at 1.94 Å and 1 Ag at 2.48 Å (of which 1 Te is now 2.51 Å away), and lies 0.7 Å off the site.", "By these energies the crystal can't form from O₂ at 1000 K and 1 bar (−1.10 eV for O), so the growth that needs the least of that gas is taken, whether or not it is the best.", "These further numbers aren't settled. A state at a charge of 0 isn't counted, since a carrier might trap itself more deeply. If it is counted, then by r²SCAN's own states, at +1, 0 and −1, the metastable (+1/0) lies 0.44 eV below the conduction-band bottom. At a charge of 0 the search for a trapped electron found one that is bound by 0.55 eV, but only 22% of it lies on its leading atom. The distortion that traps the electron costs 0.82 eV, so that its light would peak at 0.73 eV.", "With the Fermi level less than 0.01 eV above the valence-band top its energy is below zero, so it would form until it had pushed the Fermi level back."], "on_the_method": {"known_error": "Twenty donors' levels were 0.15 eV from measured ones on average, but the seven deeper than 0.1 eV were 0.4 off and the worst 1.4; formation energies were 0.5 eV off for Schottky and Frenkel pairs, nearly all in halides, and a like calculation of neutral oxygen vacancies was 0.8 eV off."}}, "run_times": {"this_property": ["Our DFT code, r²SCAN single point (18 atoms, 48 k-points): 11 s on 4 vCPUs (Intel Xeon).", "Our DFT code, HSE06 single point with band energies (18 atoms, 75 k-points, bands at 3 k-points): 97 s on 16 vCPUs (Intel Xeon).", "Our DFT code, r²SCAN single point with band energies (18 atoms, 108 k-points, bands at 4 k-points): 17 s on 4 vCPUs (Intel Xeon).", "Our DFT code, r²SCAN DFPT Γ-point phonons, permittivity and Born charges with their ground state (18 atoms, 108 k-points, further k-points of its own for the field's response): 1.8 min on 16 vCPUs (Intel Xeon).", "pydefect, finite-size charge corrections, 13 runs: 2 to 4 s each on 4 vCPUs (AMD EPYC), summing to 31 s.", "Its runs, timed or not, include those on the perfect crystal, and any on an element, but not those behind its hull of competing phases."]}}